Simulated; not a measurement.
{"formula": "CsBa(CO3)F", "space_group": "P-6m2", "property": "relaxed structure and formation energy", "method": {"name": "r²SCAN", "program": "dft", "known_error": "On oxides and halides in our tests, it missed measured formation enthalpies by 0.07 eV per atom and volumes by 1% on average. Its competing phases and elements may have used any of our builds. Put on one zero, their energies agreed within 0.13 meV per atom in nine of ten, but about one magnetic run in fifty ended in another state."}, "notes": ["A learned potential took the relaxation's first steps, and DFT finished it. No distortion of lower symmetry was looked for, except any that an order of spins or orbitals brings, so the crystal may be unstable against one.", "The hull is built from a list of measured and predicted phases of these elements, in the same method. Most of those were relaxed by a learned potential and then loosely by DFT, which in a few left the potential's cell as it was.", "Our list of phases has no other structure of this formula, so none was compared.", "The gap in r²SCAN is typically 20 to 30% too narrow, by our tests."], "values": {"formation_energy_eV_per_atom": -2.578, "energy_above_hull_meV_per_atom": 6, "cohesive_energy_eV_per_atom": 5.4, "band_gap_eV": 4.76, "gap_is_direct": true, "least_direct_gap_eV": 4.76, "density_g_per_cm3": 4.18, "volume_Å3_per_atom": 19.82, "magnetic_order": "none", "dimensions_of_bonding": 3, "is_polar": false, "nearest_neighbours_Å": {"C–O": 1.29, "Ba–F": 2.57, "Cs–O": 3.22}, "neighbours": {"Cs": "6 O at 3.22 Å and 3 F at 3.22 Å", "Ba": "2 F at 2.57 Å and 6 O at 2.81 Å [distorted BaF₂O₆ hexagonal bipyramid]", "C": "3 O at 1.29 Å", "O": "1 C at 1.29 Å, 2 Ba at 2.81 Å and 2 Cs at 3.22 Å", "F": "2 Ba at 2.57 Å (180° apart) and 3 Cs at 3.22 Å"}, "lowest_mixture_of_other_formulas": [{"formula": "Cs3Ba4(CO3)3F5", "space_group": "P6_3mc", "share_of_atoms": 0.686, "formation_energy_eV_per_atom": -2.787, "structure_is_from": "the Materials Project"}, {"formula": "Cs2Ba2(CO3)3", "space_group": "I2_13", "share_of_atoms": 0.229, "formation_energy_eV_per_atom": -2.239, "structure_is_from": "the Materials Project"}, {"formula": "Cs2CO3", "space_group": "P2_1/c", "share_of_atoms": 0.086, "formation_energy_eV_per_atom": -1.882, "structure_is_from": "the Materials Project"}], "energy_above_that_mixture_meV_per_atom": 6}, "structure": {"cell": {"a": 5.578, "c": 5.148}, "sites": [["Cs", "1a", 0, 0, 0], ["Ba", "1d", "1/3", "2/3", 0.5], ["C", "1f", "2/3", "1/3", 0.5], ["O", "3k", 0.8004, 0.1996, 0.5], ["F", "1c", "1/3", "2/3", 0]], "relaxed_in": "r²SCAN", "before_relaxation": {"source": "a calculated one from the Open Quantum Materials Database", "space_group": "P-6m2", "cell": {"a": 5.541, "c": 5.069}, "sites": [["Cs", "1a", 0, 0, 0], ["Ba", "1d", "1/3", "2/3", 0.5], ["C", "1f", "2/3", "1/3", 0.5], ["O", "3k", 0.8023, 0.1977, 0.5], ["F", "1c", "1/3", "2/3", 0]]}}, "notes_on_the_results": {"notes": ["Through its 6 O and 2 F, Ba shares edges with 3 C, and corners with 8 Ba. Through its 3 O, C shares edges with 3 Ba. That count leaves out Cs.", "The formation energy is relative to bcc Cs, bcc Ba, graphite, O₂ molecules and F₂ molecules.", "No moments survive from a start with parallel spins.", "The band gap is direct, at Γ. The valence bands are as high at A, to within 0.01 eV."]}, "run_times": {"relaxation_and_ground_state": ["The learned potential PET-MAD, first guess at the structure, which DFT may not use (7 atoms): 13 s on 4 vCPUs (AMD EPYC).", "r²SCAN single point, 2 runs (7 atoms): 8 s (80 k-points, spin-polarised) and 8 s (7×7×7 k-mesh) on 4 vCPUs (Intel Xeon).", "r²SCAN relaxation (7 atoms, 80 k-points, 5 steps): 10 s on 4 vCPUs (Intel Xeon).", "r²SCAN single point with band energies, 2 runs (7 atoms, 80 k-points): 4 s (bands at 6 k-points) and 11 s (bands at 59 k-points) on 4 vCPUs (Intel Xeon).", "Together these used 3.6 vCPU-minutes."]}}